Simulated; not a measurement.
{"formula": "Ba2Cu2NpSe5", "space_group": "C2/m", "property": "electric field gradients and quadrupole couplings", "method": {"name": "r²SCAN+rVV10", "program": "dft", "known_error": "In our tests on 74 crystals, none a known magnet or with a U, 83 quadrupole couplings lay typically 10% from the measured ones, but small ones can be far off, and in four salts with nearly degenerate d orbitals Fe's Mössbauer splittings were mostly 1.6 to 3 times too large."}, "notes": ["The gradients are for atoms at rest. Vzz is the tensor's principal value of largest size. A coupling is the size of eQVzz/h, for the isotope's tabulated quadrupole moment Q (Stone, IAEA, INDC(NDS)-0833, 2021). A site's number counts its element's sites in the structure's order.", "Spin–orbit coupling is left out, which can move the gradients at and beside Np. In our tests it moved some heavy elements' by next to nothing, and Bi's in Bi₂Se₃ by over half.", "The gradients are those of the magnetic state, whose order, uneven filling of the orbitals or slight distortion can give a site a gradient or an asymmetry that the structure's symmetry forbids. Where it makes a site's atoms differ, the largest is given. An NQR line leaves out the hyperfine field of that order, which would split it.", "The remaining notes are on the crystal's structure and ground state.", "A partly filled 5f shell has several states in r²SCAN, and a calculation can end in one that is up to 0.1 eV per atom above the lowest, with another gap and another ranking of the magnetic orders.", "The ground state's moments on neptunium are the spins alone, without the orbital moments that spin–orbit coupling brings. The real moments on neptunium, and their order, may be quite different, or they may vanish.", "r²SCAN puts the filled 5f levels of neptunium too high and the empty ones too low, so the real gap may be much wider than r²SCAN's.", "r²SCAN+rVV10 can choose the wrong magnetic order, or give one to a crystal that really has none."], "caution": "Some of these results are doubtful; see the notes after them.", "values": {"sites": {"Ba": {"Vzz_1e21_V_per_m2": 5.44, "asymmetry": 0.67, "isotope": "137Ba", "quadrupole_coupling_size_MHz": 31.1, "highest_NQR_line_MHz": 16.6}, "Cu": {"Vzz_1e21_V_per_m2": 1.67, "asymmetry": 0.26, "Vzz_axis": "towards a neighbouring Se", "isotope": "63Cu", "quadrupole_coupling_size_MHz": 8.88, "highest_NQR_line_MHz": 4.49}, "Np": {"Vzz_1e21_V_per_m2": null}, "Se1": {"Vzz_1e21_V_per_m2": 16.3, "asymmetry": 0.3}, "Se2": {"Vzz_1e21_V_per_m2": 10.6, "asymmetry": 0.44}, "Se3": {"Vzz_1e21_V_per_m2": 7.79, "asymmetry": 0.11}}}, "structure": {"cell": {"a": 14.038, "b": 4.219, "c": 9.661, "beta": 115.96}, "sites": [["Ba", "4i", 0.1755, 0, 0.6999], ["Cu", "4i", 0.4475, 0, 0.7082], ["Np", "2a", 0, 0, 0], ["Se", "2d", 0, 0.5, 0.5], ["Se", "4i", 0.1473, 0, 0.311], ["Se", "4i", 0.3839, 0, 0.0621]], "relaxed_in": "r²SCAN+rVV10", "starting_structure": "a calculated one, made by putting other elements into a structure from the Materials Project or the Crystallography Open Database and relaxing it with the learned potential PET-OMat"}, "ground_state": {"method": "r²SCAN+rVV10", "program": "dft", "energy_above_hull_meV_per_atom": 0, "magnetic_order": "antiferromagnetic"}, "notes_on_the_results": {"notes": ["In 10²¹ V/m², Vzz comes out as +10.6 (asymmetry 0.93) at Np. That isn't given as a value, since the f shell may be partly filled, and this calculation can't be relied on for which of its orbitals are filled.", "By Löwdin's projections, Cu's d orbitals hold 9.76 electrons, and dxy + dx²−y² − (dxz + dyz)/2 − dz² is +0.02, with z along the axis of Vzz. These counts move charge from anions to cations, so they compare only between sites with like neighbours, and to about 0.03 electron. A positive imbalance makes Vzz more positive, but uneven p orbitals, which aren't counted, often outweigh it.", "Where the asymmetry is near 1, Vzz's sign and axis say little.", "The remaining notes are on the crystal's structure and ground state.", "The ground state's band edges weren't searched for again with spin–orbit coupling, so its gap with that may be too wide."]}, "run_times": {"this_property": ["r²SCAN+rVV10 single point with electric field gradients (20 atoms, 72 k-points, spin-polarised): 2.5 min on 16 vCPUs (Intel Xeon).", "r²SCAN+rVV10 single point (20 atoms, 72 k-points, spin-polarised): 68 s on 16 vCPUs (AMD EPYC).", "Together these used 58 vCPU-minutes."]}}